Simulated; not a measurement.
{"formula": "C24H24Cl2CuN8O10", "space_group": "P-1", "property": "magnetic ground state among collinear orders", "method": {"name": "r²SCAN+rVV10", "program": "dft", "known_error": "On insulators without a U in our tests, it told rightly whether a magnet has a net moment or is an antiferromagnet in 124 of 135, missed measured ordered moments by 0.4 μB on average, and gave an order to 9 of 22 that really have none. Its competing phases and elements may have used any of our builds. Put on one zero, their energies agreed within 0.13 meV per atom in nine of ten, but about one magnetic run in fifty ended in another state."}, "notes": ["The moments are spins alone, and a site's is that within a sphere whose radius is about 0.4 of its atom's shortest bond.", "A label such as N1 counts that element's sites, in the structure's order.", "Without a U, the gap in r²SCAN+rVV10 of a compound with moments on an open d shell can be several times too narrow."], "caution": "Some of these results are doubtful; see the notes after them.", "values": {"magnetic_order": "ferromagnetic", "kind_of_order_is_decided_in_this_method": false, "net_moment_μB_per_formula_unit": 1.0, "magnetisation_T": 0.017, "site_moments_μB": {"Cu": 0.66, "N1": 0.05, "N4": 0.06}}, "structure": {"cell": {"a": 7.536, "b": 7.578, "c": 12.305, "alpha": 88.35, "beta": 83.86, "gamma": 75.53}, "sites": [["Cu", "1a", 0, 0, 0], ["C", "2i", 0.0131, 0.4073, 0.7748], ["C", "2i", 0.0179, 0.4231, 0.2782], ["C", "2i", 0.0741, 0.5871, 0.6207], ["C", "2i", 0.136, 0.1162, 0.798], ["C", "2i", 0.1958, 0.4298, 0.5717], ["C", "2i", 0.2261, 0.2656, 0.6231], ["C", "2i", 0.2338, 0.9261, 0.7967], ["C", "2i", 0.2645, 0.6612, 0.9002], ["C", "2i", 0.3527, 0.1959, 0.0391], ["C", "2i", 0.3648, 0.8368, 0.715], ["C", "2i", 0.3975, 0.5639, 0.8226], ["C", "2i", 0.4477, 0.6536, 0.729], ["O", "2i", 0.1036, 1.0041, 0.3361], ["O", "2i", 0.2385, 0.0815, 0.0826], ["O", "2i", 0.253, 0.6993, 0.3755], ["O", "2i", 0.3568, 0.942, 0.4423], ["O", "2i", 0.4049, 0.8749, 0.253], ["N", "2i", 0.0188, 0.1822, 0.884], ["N", "2i", 0.0578, 0.6397, 0.1281], ["N", "2i", 0.1365, 0.2556, 0.7252], ["N", "2i", 0.1855, 0.8381, 0.8883], ["H", "2i", 0.0547, 0.7161, 0.5778], ["H", "2i", 0.1094, 0.305, 0.2374], ["H", "2i", 0.2188, 0.5987, 0.9749], ["H", "2i", 0.2663, 0.4393, 0.4914], ["H", "2i", 0.308, 0.3314, 0.0762], ["H", "2i", 0.2928, 0.0117, 0.1439], ["H", "2i", 0.3163, 0.1433, 0.5878], ["H", "2i", 0.3425, 0.2099, 0.9512], ["H", "2i", 0.4038, 0.9068, 0.6423], ["H", "2i", 0.4967, 0.1366, 0.0512], ["H", "2i", 0.4604, 0.4207, 0.8346], ["H", "2i", 0.4495, 0.4203, 0.3326], ["Cl", "2i", 0.2781, 0.88, 0.3529]], "relaxed_in": "r²SCAN+rVV10", "starting_structure": "a measured one from the Crystallography Open Database"}, "ground_state": {"method": "r²SCAN+rVV10", "program": "dft", "energy_above_hull_meV_per_atom": 493}, "notes_on_the_results": {"notes": ["The magnetic order is undecided, since the lowest states are too close to rank with confidence. One of them has opposed spins and no net moment, and the values are for another. The spins lie 7.5 Å or more apart and hardly couple, so they would be paramagnetic at all but the lowest temperatures.", "This is the lowest state found from nine collinear starts. With the full k-points, and relaxed only where that promised a gain, the best other state, in which the share of Cu–Cu pairs that are opposed is all at 7.54 Å, all at 7.58 Å and none at 12.30 Å, lies within 0.1 meV per Cu of it."]}}